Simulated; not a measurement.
{"formula": "AgSnSb", "space_group": "F-43m", "property": "band gap", "method": {"name": "HSE06, without phonons or spin–orbit coupling, but for the values that name the coupling", "program": "dft", "known_error": "In our tests HSE06 closed several narrow gaps, of up to 0.3 eV, and an optical one of 0.75 eV. A zero can also be false where the real crystal has a lower symmetry."}, "values": {"band_gap_eV": 0.0, "band_gap_with_spin_orbit_eV": 0.0}, "structure": {"cell": {"a": 6.77}, "sites": [["Ag", "4a", 0, 0, 0], ["Sn", "4c", 0.25, 0.25, 0.25], ["Sb", "4d", 0.75, 0.75, 0.75]], "relaxed_in": "r²SCAN+rVV10", "starting_structure": "a calculated one from the Alexandria database"}, "ground_state": {"method": "r²SCAN+rVV10", "program": "dft", "energy_above_hull_meV_per_atom": 132, "band_gap_eV": 0.0, "band_gap_with_spin_orbit_eV": 0.0, "magnetic_order": "none"}, "notes_on_the_results": {"notes": ["The valence and conduction bands overlap, by at least 0.18 eV.", "When HSE06 is made self-consistent with spin–orbit coupling, any gap is still under 0.05 eV."]}, "run_times": {"this_property": ["HSE06 single point with band energies (3 atoms, 6×6×6 k-mesh, bands at 9 k-points): 13 s on 16 vCPUs (AMD EPYC).", "HSE06+SOC single point with band energies (3 atoms, 6×6×6 k-mesh, bands at 2 k-points): 70 s on 16 vCPUs (AMD EPYC).", "Together these used 22 vCPU-minutes."]}}